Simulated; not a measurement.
{"formula": "Ag5GaAl", "space_group": "Cmcm", "property": "plasma frequency and Fermi velocity", "method": {"name": "r²SCAN", "program": "The DFT code and BoltzTraP2 26.3.1", "known_error": "In our tests on 28 metals, its plasma frequencies missed the measured ones by 13% in the median and were mostly too high, most of all in the magnets Fe and FeSn, at 1.7 and 2.6 times the measured."}, "notes": ["BoltzTraP2 interpolated the bands from 435 irreducible k-points. The sums over the Fermi surface are at 300 K, without spin–orbit coupling. The plasma frequency is Drude's, unscreened. All electrons are taken to have one mean free path λ, which isn't calculated. Correlations that make electrons heavier are left out."], "values": {"plasma_frequency_eV": 5.87, "rms_fermi_velocity_1e5_m_per_s": 9.77, "resistivity_times_mean_free_path_1e-16_ohm_m2": 14.9, "lowest_plasma_frequency_eV": 4.81, "highest_plasma_frequency_eV": 6.37, "resistivity_times_mean_free_path_along_best_axis_1e-16_ohm_m2": 12.7, "resistivity_times_mean_free_path_along_worst_axis_1e-16_ohm_m2": 22.4}, "structure": {"cell": {"a": 7.487, "b": 5.937, "c": 10.909}, "sites": [["Ag", "4c", 0, 0.053, 0.25], ["Ag", "16h", 0.1995, 0.3601, 0.1098], ["Ga", "4c", 0, 0.6313, 0.25], ["Al", "4a", 0, 0, 0]], "relaxed_in": "r²SCAN", "starting_structure": "a calculated one from the Alexandria database"}, "ground_state": {"method": "r²SCAN", "program": "dft", "energy_above_hull_meV_per_atom": 57, "magnetic_order": "none"}, "notes_on_the_results": {"notes": ["The plasma frequency is 6.37 eV along b, 6.29 along a and 4.81 along c, with a root mean square of 5.87. On their own k-mesh, these sums have 0.24 states per eV and atom at the Fermi level.", "The resistivity times λ is 12.7 × 10⁻¹⁶ Ω m² along b, 12.8 along a and 22.4 along c, with a harmonic mean of 14.9."]}, "run_times": {"this_property": ["r²SCAN single point with band energies, 5 runs (14 atoms, 192 k-points): from 10 s (bands at 80 k-points) to 31 s (bands at 320 k-points) on 16 vCPUs (AMD EPYC), summing to 87 s.", "BoltzTraP2, band interpolation and Boltzmann transport, 3 runs (14 atoms): from 20 s (8 bands, 80 irreducible k-points) to 28 s (7 bands, 435 irreducible k-points) on 4 vCPUs (AMD EPYC), summing to 71 s.", "Together these used 28 vCPU-minutes."]}}